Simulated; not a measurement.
{"formula": "Ca4Sb2O", "space_group": "P2_1/m", "property": "relaxed structure and formation energy", "method": {"name": "r²SCAN+rVV10", "program": "dft"}, "notes": ["A learned potential took the relaxation's first steps, and DFT finished it. No distortion of lower symmetry was looked for, except any that an order of spins or orbitals brings, so the crystal may be unstable against one.", "The values with spin–orbit coupling rest on a further run, with no atom moved. All the others leave it out.", "The hull is built from a list of measured and predicted phases of these elements, in the same method. Most of those were relaxed by a learned potential and then loosely by DFT, which in a few left the potential's cell as it was.", "A label such as Ca1 counts that element's sites, in the structure's order.", "The formation energy is relative to fcc Ca, rhombohedral Sb and O₂ molecules.", "Without spin–orbit coupling, a narrow gap in r²SCAN+rVV10 of a compound of Sb, Te, Hg or Tl can be too wide as well as too narrow."], "values": {"formation_energy_eV_per_atom": -1.761, "energy_above_hull_meV_per_atom": 120, "cohesive_energy_eV_per_atom": 4.23, "band_gap_eV": 0.91, "gap_is_direct": true, "least_direct_gap_eV": 0.91, "density_g_per_cm3": 3.61, "volume_Å3_per_atom": 27.59, "magnetic_order": "none", "formation_energy_with_spin_orbit_eV_per_atom": -1.761, "band_gap_with_spin_orbit_eV": 0.82, "least_direct_gap_with_spin_orbit_eV": 0.82, "dimensions_of_bonding": 3, "is_polar": false, "nearest_neighbours_Å": {"Ca–O": 2.14, "Ca–Sb": 3.06}, "neighbours": {"Ca1": "1 O at 2.16 Å and 4 Sb (1 at 3.06, 1 at 3.23 and 2 at 3.53 Å)", "Ca2": "1 O at 2.21 Å, 5 Sb at 3.19 to 3.60 Å and 2 Ca at 3.47 Å", "Ca3": "1 O at 2.14 Å, 4 Sb at 3.15 to 3.35 Å and 1 Ca at 3.29 Å", "Sb1": "9 Ca at 3.06 to 3.60 Å", "Sb2": "8 Ca at 3.23 to 3.53 Å", "O": "4 Ca (2 at 2.14, 1 at 2.16 and 1 at 2.21 Å) [OCa₄ tetrahedron, angles 100 to 118°]"}, "lowest_mixture_of_other_formulas": [{"formula": "Ca16Sb11", "space_group": "P-42_1m", "share_of_atoms": 0.551, "formation_energy_eV_per_atom": -1.224, "structure_is_from": "Alexandria"}, {"formula": "CaO", "space_group": "Fm-3m", "share_of_atoms": 0.286, "formation_energy_eV_per_atom": -3.28, "structure_is_from": "the Materials Project"}, {"formula": "Ca5Sb3", "space_group": "Pnma", "share_of_atoms": 0.163, "formation_energy_eV_per_atom": -1.196, "structure_is_from": "the Materials Project"}], "energy_above_that_mixture_meV_per_atom": 46}, "measured": ["Measured on Ca4Sb2O (I4/mmm): volume 25.53 Å³/atom (diffraction)."], "structure": {"cell": {"a": 6.542, "b": 6.853, "c": 9.214, "beta": 110.75}, "sites": [["Ca", "2e", 0.0694, 0.25, 0.3443], ["Ca", "2e", 0.1309, 0.25, 0.9545], ["Ca", "4f", 0.4935, 0.5098, 0.7318], ["Sb", "2e", 0.6921, 0.25, 0.0314], ["Sb", "2e", 0.8067, 0.25, 0.5827], ["O", "2e", 0.2824, 0.25, 0.2108]], "relaxed_in": "r²SCAN+rVV10", "before_relaxation": {"source": "a calculated one from the Alexandria database", "space_group": "P2_1/m", "cell": {"a": 6.616, "b": 6.937, "c": 9.267, "beta": 110.59}, "sites": [["Ca", "2e", 0.0665, 0.25, 0.3428], ["Ca", "2e", 0.1305, 0.25, 0.9545], ["Ca", "4f", 0.4945, 0.5103, 0.7311], ["Sb", "2e", 0.6904, 0.25, 0.0302], ["Sb", "2e", 0.8072, 0.25, 0.5828], ["O", "2e", 0.2818, 0.25, 0.2109]]}}, "notes_on_the_results": {"notes": ["The crystal lies 120 meV per atom above another structure of this formula, a measured one (COD 7221475) in space group I4/mmm. That structure has a formation energy of −1.881 eV per atom and 25.2 Å³ per atom, and is listed with 7 atoms in its primitive cell. On its own mesh of k-points, that structure's gap is 1.3 eV in r²SCAN+rVV10.", "No moments survive from a start with parallel spins.", "The band gap is direct, at Γ."], "on_the_method": {"known_error": "On compounds with a large volume per atom in our tests, it missed measured formation enthalpies by 0.06 eV per atom and volumes by 1.7% on average. Its competing phases and elements may have used any of our builds. Put on one zero, their energies agreed within 0.13 meV per atom in nine of ten, but about one magnetic run in fifty ended in another state."}}, "run_times": {"relaxation_and_ground_state": ["The learned potential PET-MAD, first guess at the structure, which DFT may not use (14 atoms): 14 s on 4 vCPUs (Intel Xeon).", "r²SCAN+rVV10 single point, 2 runs (14 atoms): 17 s (30 k-points) and 36 s (24 k-points, spin-polarised) on 4 vCPUs (Intel Xeon).", "r²SCAN+rVV10 single point (14 atoms, 96 k-points): 17 s on 16 vCPUs (Intel Xeon).", "r²SCAN+rVV10 relaxation (14 atoms, 60 k-points, 6 steps): 17 s on 16 vCPUs (Intel Xeon).", "r²SCAN+rVV10 single point with band energies, 2 runs (14 atoms, 72 k-points): 9 s (bands at 5 k-points) and 24 s (bands at 126 k-points) on 16 vCPUs (Intel Xeon).", "r²SCAN+rVV10+SOC single point with band energies (14 atoms, 30 k-points, bands at 12 k-points): 29 s on 16 vCPUs (Intel Xeon).", "Together these used 30 vCPU-minutes."]}}